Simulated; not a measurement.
{"material": "amorphous Ge₁₈Se₄₉Te₂₂S₁₁", "family": "selector and phase-change alloys", "design": {"base": "Se", "second": "S", "second_percent": 11, "third": "Te", "third_percent": 22, "fourth": "Ge", "fourth_percent": 18}, "nominal_atomic_percent": {"Ge": 18.0, "S": 11.0, "Se": 49.0, "Te": 22.0}, "method": "One cell of this glass, which learned potentials quenched from the melt and DFT then relaxed. One cell's values scatter about the glass's. The melts were cooled under a load, which was chosen to bring six trial glasses near their measured densities. So fast a quench leaves more disorder than a real glass has, and the composition may really crystallise or unmix. VASP then calculated the cells in r²SCAN+rVV10 at one k-point, without spin. A cell counts as relaxed if no force is over 0.15 eV/Å. A learned potential proposes how the ions follow a strain or a field, and directions in which it slides are pinned. That can leave one cell's modulus a fifth too high. The moduli are Voigt's averages, an upper bound. Neighbours are counted within 0.4 Å of the sum of their covalent radii but not across four-membered rings, and their means are over the atoms. The mean bond length averages each kind of bond's median. The formation energy is from the elements' crystals and molecules, whose runs had their own cutoff and k-meshes, with no correction. The electrons' responses are plain r²SCAN's. The spectrum is of independent electrons on a finer mesh, with the empty bands raised by HSE06's shift. Tauc's line is fitted where α is 100,000 to 400,000 per cm. The index is at 1550 nm, from that spectrum alone. The index leaves out the defects' absorption, below the Tauc gap or under 0.25 eV in r²SCAN. A nearly gapless cell's index can be a fifth from the others'.", "check_against_measurements": {"summary": "Against measurements on chalcogenide films and glasses, this method's mean error, and its root-mean-square error in a change, were: density 3% low and 4% (32 cases, and 1 with no value); Young's modulus 14% low and 20% (32 cases); index 7% high and 11% (18 cases); dielectric constant κ 4% high and 24% (8 cases, and 2 with no value); Tauc gap 22% low and 29% (27 cases). Over amorphous materials of all sorts, they were 1% high and 2% for 50 bond lengths, and 1% high and 13% for 53 coordination numbers. Between like materials the Tauc gap did no better than predicting no change. There were too few cases to judge dielectric constant κ. No formation energy or thermal conductivity was compared.", "properties": {"density": {"bar": "met", "least_change_taken_as_resolved": "10%"}, "Young's modulus": {"bar": "missed, with an error in a change of 20%, against a bar of 13% and 44% for predicting no change", "least_change_taken_as_resolved": "22%"}, "refractive index": {"bar": "missed, with an error in a change of 11%, against a bar of 3.5% and 22% for predicting no change", "least_change_taken_as_resolved": "13%"}, "mean bond length": {"bar": "missed, with an error in a change of 2.7% among films, against a bar of 2% and 22% for predicting no change", "least_change_taken_as_resolved": "4%"}, "mean coordination number": {"bar": "missed, with an error in a change of 13% (15% among films), against a bar of 10% and 69% for predicting no change", "least_change_taken_as_resolved": "17%"}}, "failed": {"Tauc gap, between like materials": "an error in a change of 29%, against a bar of 9% and 24% for predicting no change"}}, "atoms_in_the_cell": {"Ge": 18, "S": 11, "Se": 49, "Te": 22}, "density_g_per_cm3": 4.302, "youngs_modulus_gpa": 13.863, "mean_coordination": 2.38, "mean_bond_length_angstrom": 2.429, "formation_energy_ev_per_atom": -0.081, "static_dielectric_constant": 11.045, "refractive_index": 2.802, "tauc_gap_ev": 1.177, "bulk_modulus_gpa": 10.511, "shear_modulus_gpa": 5.415, "electronic_dielectric_constant": 7.502, "hse06_gap_between_levels_at_gamma_ev": 1.101, "failures": [], "structure_from_the_learned_potential": {"cubic_cell_side_angstrom": 14.731, "positions_angstrom": {"Ge": [[1.244, 13.231, 8.635], [2.145, 0.472, 6.664], [1.454, 0.633, 14.455], [8.666, 0.694, 2.06], [6.478, 12.655, 1.177], [9.542, 9.195, 5.294], [5.674, 7.536, 1.141], [2.975, 8.736, 1.907], [14.702, 10.095, 9.811], [8.122, 10.574, 8.119], [6.71, 10.193, 10.725], [0.802, 11.418, 2.465], [7.169, 10.307, 14.175], [2.862, 10.501, 10.405], [11.531, 9.66, 7.927], [5.974, 4.386, 9.523], [5.958, 14.416, 4.162], [12.974, 0.384, 13.457]], "S": [[12.081, 13.161, 12.776], [8.252, 10.713, 12.286], [1.311, 10.253, 4.315], [10.223, 8.037, 7.093], [7.018, 2.417, 9.301], [1.704, 13.013, 6.448], [8.188, 14.278, 3.954], [5.206, 12.668, 3.01], [11.163, 10.718, 4.821], [7.038, 8.084, 14.192], [14.175, 0.255, 0.591]], "Se": [[14.699, 7.495, 14.101], [12.171, 1.156, 3.413], [8.738, 4.984, 11.696], [6.687, 5.487, 7.473], [4.615, 9.422, 11.585], [6.606, 12.028, 9.223], [12.715, 8.768, 9.843], [7.185, 0.027, 0.308], [3.225, 12.778, 9.902], [9.193, 7.866, 3.407], [0.085, 5.393, 5.723], [1.512, 8.1, 3.684], [1.505, 13.635, 2.971], [5.487, 13.699, 6.39], [4.386, 0.727, 7.447], [10.374, 5.47, 0.182], [8.364, 11.209, 1.278], [7.592, 10.439, 5.821], [1.054, 10.088, 11.895], [1.378, 14.445, 12.287], [2.989, 14.372, 1.23], [10.564, 1.109, 10.283], [4.99, 1.672, 3.313], [12.92, 10.111, 6.03], [1.925, 10.419, 0.649], [11.291, 1.972, 13.932], [9.623, 14.419, 7.222], [1.864, 9.45, 8.457], [1.556, 1.897, 4.885], [13.929, 12.258, 9.279], [8.485, 2.987, 2.323], [13.166, 5.947, 2.476], [10.256, 11.499, 8.661], [4.752, 0.739, 11.977], [5.19, 11.595, 14.245], [3.474, 7.079, 0.278], [11.139, 4.757, 5.852], [6.529, 5.504, 1.983], [13.266, 11.747, 1.823], [12.79, 8.864, 13.967], [2.179, 2.92, 14.145], [7.701, 8.579, 9.327], [14.02, 5.394, 13.292], [3.678, 3.885, 9.32], [13.614, 4.923, 9.353], [5.165, 9.18, 2.744], [14.361, 1.279, 11.767], [6.483, 5.733, 11.397], [0.857, 0.854, 8.631]], "Te": [[7.42, 6.088, 4.294], [2.632, 5.053, 2.93], [13.161, 14.13, 5.01], [0.227, 4.161, 2.026], [7.17, 1.399, 11.5], [8.46, 3.977, 14.075], [4.508, 6.736, 6.708], [13.268, 3.334, 5.781], [11.005, 14.412, 1.641], [12.229, 9.431, 1.655], [11.618, 3.139, 11.681], [12.117, 0.203, 7.419], [11.074, 4.343, 2.407], [2.963, 4.074, 5.688], [9.669, 3.736, 7.699], [5.711, 3.304, 5.17], [13.897, 6.798, 7.678], [8.86, 1.749, 5.907], [9.972, 14.019, 11.912], [0.678, 4.924, 11.178], [4.535, 1.972, 14.239], [2.919, 6.343, 9.04]]}}, "structure_relaxed_by_dft": {"cubic_cell_side_angstrom": 14.763, "positions_angstrom": {"Ge": [[1.325, 13.279, 8.668], [2.286, 0.448, 6.691], [1.465, 0.591, 14.499], [8.689, 0.665, 2.018], [6.486, 12.603, 1.199], [9.591, 9.151, 5.304], [5.66, 7.505, 1.122], [2.947, 8.683, 1.947], [14.742, 10.167, 9.819], [8.127, 10.575, 8.082], [6.705, 10.182, 10.704], [0.794, 11.382, 2.532], [7.13, 10.277, 14.162], [2.889, 10.529, 10.451], [11.585, 9.727, 7.919], [5.906, 4.465, 9.597], [6.026, 14.453, 4.141], [13.023, 0.506, 13.419]], "S": [[12.146, 13.33, 12.649], [8.245, 10.67, 12.279], [1.401, 10.24, 4.377], [10.307, 8.047, 7.137], [7.096, 2.582, 9.374], [1.839, 13.017, 6.492], [8.247, 14.299, 3.918], [5.233, 12.674, 3.041], [11.093, 10.812, 4.907], [6.955, 8.06, 14.135], [14.187, 0.291, 0.556]], "Se": [[14.707, 7.517, 14.221], [12.236, 1.218, 3.376], [8.672, 5.271, 11.664], [6.504, 5.526, 7.474], [4.626, 9.404, 11.602], [6.587, 12.012, 9.189], [12.772, 8.829, 9.826], [7.253, 14.65, 0.268], [3.267, 12.807, 10.008], [9.349, 7.747, 3.464], [0.176, 5.375, 5.785], [1.499, 8.07, 3.742], [1.495, 13.623, 2.998], [5.539, 13.674, 6.34], [4.544, 0.695, 7.455], [10.312, 5.576, 0.146], [8.322, 11.088, 1.283], [7.599, 10.373, 5.789], [1.056, 10.108, 11.918], [1.388, 14.523, 12.287], [2.974, 14.27, 1.235], [10.567, 1.199, 10.197], [5.01, 1.656, 3.32], [12.922, 10.22, 5.995], [1.889, 10.383, 0.7], [11.316, 2.085, 13.87], [9.616, 14.486, 7.263], [1.889, 9.53, 8.473], [1.654, 1.786, 4.864], [14.007, 12.337, 9.248], [8.392, 2.937, 2.175], [13.108, 5.844, 2.623], [10.248, 11.521, 8.65], [4.803, 0.838, 11.95], [5.165, 11.593, 14.276], [3.431, 7.016, 0.311], [11.329, 4.664, 5.82], [6.683, 5.521, 1.905], [13.278, 11.707, 1.95], [12.802, 8.912, 14.068], [2.242, 2.858, 14.273], [7.695, 8.572, 9.282], [13.968, 5.455, 13.371], [3.598, 3.92, 9.5], [13.708, 4.953, 9.46], [5.161, 9.139, 2.743], [14.471, 1.397, 11.771], [6.421, 5.969, 11.373], [0.994, 0.876, 8.656]], "Te": [[7.402, 6.066, 4.269], [2.48, 5.023, 2.911], [13.099, 14.137, 4.981], [0.112, 4.078, 2.082], [7.213, 1.629, 11.599], [8.464, 4.004, 13.943], [4.304, 6.706, 6.793], [13.446, 3.244, 5.853], [11.064, 14.545, 1.584], [12.22, 9.41, 1.709], [11.613, 3.224, 11.623], [12.129, 0.235, 7.377], [10.952, 4.304, 2.319], [2.907, 3.983, 5.753], [9.851, 3.841, 7.746], [5.715, 3.339, 5.156], [13.984, 6.768, 7.708], [8.857, 1.863, 6.089], [10.008, 14.197, 11.892], [0.696, 5.006, 11.346], [4.565, 1.797, 14.317], [2.908, 6.391, 9.23]]}}, "run_times": ["melt and quench on a learned NEP in LAMMPS, and an anneal on PET-MAD-S 1.6, 6 runs (100 atoms): 700 to 916 s each on 4 vCPUs (AMD EPYC, Intel Xeon).", "r²SCAN+rVV10 relaxation in VASP, 6 runs (100 atoms): 911 to 3,600 s each on 16 vCPUs (AMD EPYC, Intel Xeon).", "r²SCAN response to a field in VASP, 3 runs (100 atoms): 2,298 to 3,176 s each on 16 vCPUs (AMD EPYC, Intel Xeon).", "r²SCAN+rVV10 force constants in VASP, 3 runs (100 atoms): 703 to 890 s each on 16 vCPUs (AMD EPYC, Intel Xeon).", "r²SCAN+rVV10 elastic constants in VASP, 6 runs (100 atoms): 1,011 to 1,523 s each on 16 vCPUs (AMD EPYC, Intel Xeon).", "HSE06 levels in VASP, 4 runs (100 atoms): 265 to 299 s each on 16 vCPUs (AMD EPYC).", "r²SCAN optical spectrum in VASP, 4 runs (100 atoms): 673 to 1,048 s each on 16 vCPUs (AMD EPYC, Intel Xeon).", "r²SCAN response to a field in VASP, with no result: 131 s on 16 vCPUs (AMD EPYC)."]}